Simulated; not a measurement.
{"material": "amorphous Si₅₇Al₄₃ oxide", "nominal_atomic_percent": {"Al": 15.44, "O": 64.09, "Si": 20.47}, "how_its_cells_were_made": "The learned potential PET-MAD-S 1.6 cooled 6 melts of about 103 atoms (starting temperature 3900 to 4300 K) at 86 to 95 K/ps, with its pressure corrected to DFT's, to 45% of their starting temperature, and then to 300 K in a few ps. VASP, in r²SCAN+rVV10 without spin, then relaxed each glass's atoms and volume at 0 K. Springs kept the hot anions from pairing. So fast a quench leaves more disorder than a real glass has, and the composition may really crystallise or unmix.", "cell": "Number 6 of 6. One cell's values scatter about the glass's.", "atoms_in_the_cell": {"Al": 16, "O": 66, "Si": 21}, "structure": {"method": "A learned potential's quench, last relaxed in r²SCAN+rVV10 by our DFT code.", "cubic_cell_side_angstrom": 11.031, "positions_angstrom": {"Al": [[8.62, 6.41, 7.52], [5.91, 0.07, 7.16], [0.98, 3.78, 6.38], [2.95, 10.99, 5.6], [7.16, 4.61, 9.57], [2.42, 9.75, 2.85], [3.52, 6.84, 2.04], [10.5, 5.1, 4.68], [7.94, 0.48, 4.6], [9.15, 2.56, 6.28], [9.75, 1.81, 0.69], [6.1, 2.45, 6.01], [10.84, 8.19, 8.44], [9.42, 0.14, 7.5], [1.03, 3.81, 11.03], [3.74, 9.62, 8.25]], "O": [[10.66, 2.72, 10.31], [1.25, 10.46, 5.75], [3.58, 8.78, 9.84], [9.22, 0.84, 5.83], [5.78, 1.85, 7.67], [7.03, 7.65, 3.09], [3.55, 8.38, 7.01], [5.34, 8.03, 5.12], [10.05, 6.73, 8.36], [9.27, 2.09, 7.99], [5.66, 9.7, 8.35], [6.49, 5.72, 4.89], [4.39, 5.74, 9.52], [2.38, 0.3, 2.24], [9.18, 0.31, 0.02], [2.04, 2.61, 0.74], [4.69, 7.25, 0.6], [3.22, 8.62, 1.71], [4.67, 6.45, 3.2], [4.93, 3.35, 5.28], [6.09, 3.31, 9.78], [1.4, 0.25, 10.88], [10.39, 3.54, 5.69], [10.76, 6.48, 3.33], [7.8, 9.29, 9.97], [10.89, 0.53, 8.72], [3.28, 1.33, 4.68], [8.97, 5.78, 5.71], [3.31, 9.54, 4.46], [8.53, 4.39, 3.63], [0.5, 4.25, 3.53], [8.0, 1.81, 3.51], [0.34, 9.13, 9.74], [2.62, 5.76, 7.59], [0.06, 4.84, 0.98], [8.58, 2.99, 1.23], [9.43, 8.51, 2.46], [3.8, 3.48, 8.41], [3.69, 3.41, 3.06], [7.59, 7.84, 7.71], [4.7, 10.3, 0.61], [2.69, 7.05, 5.14], [4.17, 10.86, 6.84], [1.01, 7.97, 6.99], [0.97, 8.86, 2.89], [7.42, 9.76, 1.46], [10.49, 8.51, 4.93], [11.01, 1.41, 1.78], [4.41, 1.25, 9.8], [6.73, 5.77, 10.76], [7.75, 10.59, 7.71], [2.22, 10.52, 8.45], [2.06, 6.05, 2.08], [7.9, 4.96, 8.13], [7.9, 9.92, 4.06], [6.69, 0.58, 10.79], [4.91, 1.92, 1.24], [0.78, 2.97, 7.91], [6.5, 0.78, 5.6], [10.23, 9.56, 7.27], [2.39, 3.6, 5.5], [1.94, 4.73, 9.89], [0.67, 5.58, 6.01], [6.33, 3.65, 2.52], [7.61, 3.42, 5.87], [4.53, 4.68, 0.93]], "Si": [[7.22, 9.19, 8.47], [3.14, 4.91, 8.89], [5.91, 6.97, 4.03], [10.7, 8.14, 3.35], [4.83, 3.39, 1.94], [7.81, 4.86, 5.02], [5.15, 0.77, 0.15], [4.97, 2.51, 8.95], [0.3, 9.24, 6.08], [4.06, 8.85, 0.3], [0.67, 5.33, 2.38], [1.47, 1.17, 1.23], [1.85, 6.6, 6.46], [3.51, 2.92, 4.62], [1.06, 10.56, 9.52], [7.87, 3.15, 2.65], [7.84, 10.49, 0.07], [7.92, 8.98, 2.78], [5.15, 5.8, 10.94], [3.78, 8.26, 5.45], [10.73, 2.19, 8.77]]}}, "density": {"method": "The volume that VASP's r²SCAN+rVV10 gave after the learned potential's quench.", "known_error": "It was 4% from the measured density (root mean square) in 45 oxide glasses and dense films.", "g_per_cm3": 2.57}, "thermal_conductivity": {"method": "Calculated by the harmonic theory of Allen and Feldman, in r²SCAN+rVV10 without spin, by our plane-wave PAW DFT code. That relaxed the cell's atoms again at its volume, to 0.003 eV/Å, and found its force constants by perturbation theory, at 500 eV and Γ. They were interpolated to 4×4×4 wavevectors, with the long-ranged forces of the Born charges. A mode's diffusivity sums its couplings to the others by the heat flux, and we gave that sum's delta function a Gaussian's standard deviation of 1.4 meV, which is four spacings of the lower half of the modes. The modes have Bose–Einstein statistics, and the structure is frozen at every temperature. Anharmonicity, the long free paths of sound waves, any electrons' heat and a film's interfaces are left out.", "known_error": "It usually reads low, and it failed its check on films. For about 55 bulk oxide glasses at room temperature, it gave a median 0.8 of the measured value, and 0.65 to 1.1 for eight in ten. About a quarter of those were measured as diffusivities, which we multiplied by our own heat capacities. For 19 oxide and nitride films the median was 0.8 too, but that range was 0.5 to 1.6, and it predicted the changes between one laboratory's films no better than assuming none. In–Zn and In–Ga–Zn oxides read 0.45 to 0.75, and no oxide of Hf or Zr could be checked. Other temperatures are nearly unchecked, and the cold values can be much lower still, as Si₃N₄'s was at 100 K.", "at_300_k_w_per_m_k": 0.995, "along_x_y_and_z_at_300_k_w_per_m_k": [0.923, 1.03, 1.03], "by_temperature_w_per_m_k": {"100 K": 0.47, "150 K": 0.673, "200 K": 0.816, "250 K": 0.919, "300 K": 0.995, "400 K": 1.1, "500 K": 1.16, "600 K": 1.2}}, "dielectric_response": {"method": "Perturbation theory in r²SCAN+rVV10 by our DFT code, on a shifted 2×2×2 mesh, with the ions' part from the harmonic modes at Γ. One soft mode can dominate that part in a cell.", "known_error": "These weren't themselves checked against measurements. In 356 oxide cells both constants were a median 2% above those of a method in VASP, whose static constant erred by about 25% against measured oxides. That one was 1.6 to 1.8 times too high for five of nine films with much La or Zr, and only 0.4 to 0.6 of the four highest measured constants, those of Nb₂O₅, SrTa₂O₆, LaLuO₃ and a bismuth borate.", "electronic_dielectric_constant": 2.41, "static_dielectric_constant": 5.45, "mean_born_charges_e": {"Al": 2.69, "O": -1.67, "Si": 3.21}}, "run_times": ["r²SCAN+rVV10 relaxation, perturbation theory with a field and Allen–Feldman sums in our DFT code (103 atoms): 398 s on 16 vCPUs (AMD EPYC)."]}